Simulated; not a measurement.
{"formula": "BaSrCuTe3", "space_group": "Cmcm", "property": "Bader charges", "method": {"name": "r²SCAN+rVV10, with Bader's analysis of the density", "program": "our DFT code", "known_error": "In our tests on over 100 crystals, our DFT code's and VASP's mean charges of an element differed by 0.01 e in the median, and by about 0.3 e at most, in perchlorates, where our DFT code's match a calculation with all the electrons."}, "notes": ["A Bader charge is not an oxidation state: in a salt it's usually smaller, and in an alloy it also counts how the atoms share the space.", "Our own script averages the atoms' charges, and gives any maximum of the density on a bond between two like atoms of a non-metal or metalloid to those atoms.", "Electrons between the atoms, as in an electride, count as an atom's unless the density has a maximum there.", "The values leave out spin–orbit coupling."], "structure": {"cell": {"a": 4.571, "b": 13.893, "c": 12.552}, "sites": [["Ba", "4c", 0, 0.2556, 0.25], ["Sr", "4a", 0, 0, 0], ["Cu", "4c", 0, 0.5443, 0.25], ["Te", "4c", 0, 0.95, 0.25], ["Te", "8f", 0, 0.3457, 0.5765]], "relaxed_in": "r²SCAN+rVV10", "starting_structure": "a calculated one from the Alexandria database"}, "values": {"mean_charges_e": {"Ba": 1.4, "Sr": 1.46, "Cu": 0.18, "Te": -1.01}, "mean_basin_volumes_Å3": {"Ba": 28.6, "Sr": 19.9, "Cu": 16.8, "Te": 44.7}}, "ground_state": {"method": "r²SCAN+rVV10", "program": "our DFT code", "energy_above_hull_meV_per_atom": 97, "magnetic_order": "none"}, "run_times": {"this_property": ["Our DFT code, r²SCAN+rVV10 single point with Bader charges (12 atoms, 216 k-points): 28 s on 16 vCPUs (Intel Xeon)."]}}